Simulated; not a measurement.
{"material": "Si₀.₉₀₆₂₅Sn₀.₀₉₃₇₅/Si₀.₆₂₅Ge₀.₃₇₅ on Si(001)", "family": "junctions of silicon, germanium and tin", "design": {"substrate": "Si", "face": "001", "first": "Si0.90625Sn0.09375", "second": "Si0.625Ge0.375"}, "junction": "Si₀.₉₀₆₂₅Sn₀.₀₉₃₇₅/Si₀.₆₂₅Ge₀.₃₇₅ on Si(001)", "substrate": "Si", "face": "001", "method": "VASP 6.6.1, with our DFT code for larger cells. Each layer is strained to the substrate's lattice and relaxed in r²SCAN+rVV10. Its band edges are HSE06's, plus the shift that spin–orbit coupling gives the valence edge in r²SCAN. A superlattice of the two, relaxed in r²SCAN, lines them up. An alloy's conduction edge is the centre of its lowest unfolded valley. An alloy's valence edge comes from the centre of its cell's three top levels, split again by the standard three-band formula, with its parents' calculated splitting under this strain and the cell's own strength of spin–orbit coupling. For both layers, our DFT code then relaxed the small cell and several random ones of 256 atoms in r²SCAN+rVV10, under the same strain, and calculated their levels in HSE06. The random cells' mean edges take the place of the small cell's. They are lined up with that cell by the mean potential at their atoms. The two programs' energies are matched at the small cell's highest filled and lowest empty levels, and our DFT code's unfolded weights are scaled to match VASP's in the small cell. The superlattice, the spin–orbit shift and the structures that are shown are the small cell's. In each random cell, the top levels that the strain leaves within 0.1 eV of the highest are averaged and split again, and a valley's centre leaves out levels over 1 eV above its median.", "check_against_measurements": {"summary": "Against 19 measured junctions on (001), the barrier for holes missed by 0.10 eV on average, which passed narrowly. Most were measured by only one laboratory each, 17 have pure silicon as one side, and only three differ in tin, by up to 10%. The four barriers for electrons all join silicon to alloys with at most 35% germanium, so those in germanium-rich or tin alloys are unchecked, as are junctions of germanium with its tin alloys, the (110) face and the gaps.", "properties": {"barrier for holes": {"bar": "met", "least_change_taken_as_resolved": "0.2 eV"}, "barrier for electrons": {"bar": "missed, with only four measured junctions against the six needed, though those were 0.05 eV off on average", "least_change_taken_as_resolved": "0.2 eV"}}}, "limits": "The atoms are at rest and the interfaces abrupt. Each layer is taken as coherent and uniform, whether or not it could be grown so. This method's gaps are mostly too small, by up to about 0.3 eV in cubic III–V compounds, 0.5 in cubic II–VI ones and 0.9 in ZnO, so it can close a narrow gap that is really open. The random cells' standard errors are only from the scatter between them, and their edges aren't known to have converged with their size. A widely spread valley's centre is only a rough stand-in for a band edge, since real states lie below it. It depends a little on how the two programs' energies are matched, and on how far up its levels are counted. Alloys of very unlike anions can have partly localised states above their valence edge. The check against measurements was made without the larger cells, so it doesn't test that step.", "definition": "A barrier is the step in energy that a carrier meets in passing from the first layer into the second, as the mean of the superlattice's two interfaces. For electrons it is the second layer's conduction edge less the first's, and for holes the first layer's valence edge less the second's.", "barriers_eV": {"HSE06": {"electrons": 0.163, "holes": -0.072}, "HSE06 with spin–orbit coupling": {"electrons": 0.163, "holes": -0.062}}, "alignment_as_calculated": "of type II, with electrons in the first layer and holes in the second, whose edges lie 0.69 eV apart, though its smaller barrier is near enough to zero for the method's error to change the type", "first_layer": {"material": "Si0.90625Sn0.09375", "cell": "one special quasirandom structure of 32 atoms, and 4 random cells of 256 for its edges", "unstrained_a_by_Vegards_law_A": 5.535, "mean_strain_in_plane_percent": -1.86, "strain_along_growth_axis_percent": 1.33, "mean_tensile_stress_in_plane_GPa": -3.2, "mean_bond_lengths_A": {"Si–Si": 2.35, "Si–Sn": 2.509, "Sn–Sn": 2.676}, "band_gap_eV": {"HSE06": 0.809, "HSE06 with spin–orbit coupling": 0.749}, "standard_errors_of_the_random_cells_mean_eV": {"valence_edge": 0.012, "conduction_edge": 0.001, "gap": 0.012}, "HSE06_valleys_above_conduction_edge_eV": {"Δ": [0.0, 0.0, 0.29], "X": [0.13, 0.13, 0.4], "L": [1.02, 1.02, 1.02, 1.02], "Γ": [2.01]}, "splitting_of_top_two_valence_bands_from_its_parents_under_this_strain_eV": 0.089, "small_cells_own_highest_level_above_the_valence_edge_eV": 0.15, "structure_before_relaxing": {"cell_A": [[7.682, 0.0, 0.0], [0.0, 7.682, 0.0], [0.0, 0.0, 11.267]], "symbols": ["Si", "Si", "Si", "Si", "Si", "Si", "Si", "Si", "Si", "Si", "Si", "Si", "Si", "Si", "Si", "Si", "Si", "Si", "Si", "Si", "Si", "Si", "Sn", "Si", "Si", "Si", "Si", "Si", "Si", "Sn", "Si", "Sn"], "positions_A": [[0.0, 0.0, 0.704], [1.92, 0.0, 2.113], [1.92, 1.92, 3.521], [0.0, 1.92, 4.929], [0.0, 0.0, 6.338], [1.92, 0.0, 7.746], [1.92, 1.92, 9.155], [0.0, 1.92, 10.563], [0.0, 3.841, 0.704], [1.92, 3.841, 2.113], [1.92, 5.762, 3.521], [0.0, 5.762, 4.929], [0.0, 3.841, 6.338], [1.92, 3.841, 7.746], [1.92, 5.762, 9.155], [0.0, 5.762, 10.563], [3.841, 0.0, 0.704], [5.762, 0.0, 2.113], [5.762, 1.92, 3.521], [3.841, 1.92, 4.929], [3.841, 0.0, 6.338], [5.762, 0.0, 7.746], [5.762, 1.92, 9.155], [3.841, 1.92, 10.563], [3.841, 3.841, 0.704], [5.762, 3.841, 2.113], [5.762, 5.762, 3.521], [3.841, 5.762, 4.929], [3.841, 3.841, 6.338], [5.762, 3.841, 7.746], [5.762, 5.762, 9.155], [3.841, 5.762, 10.563]]}, "structure_after_relaxing": {"cell_A": [[7.682, 0.0, 0.0], [0.0, 7.682, 0.0], [0.0, 0.0, 11.217]], "symbols": ["Si", "Si", "Si", "Si", "Si", "Si", "Si", "Si", "Si", "Si", "Si", "Si", "Si", "Si", "Si", "Si", "Si", "Si", "Si", "Si", "Si", "Si", "Sn", "Si", "Si", "Si", "Si", "Si", "Si", "Sn", "Si", "Sn"], "positions_A": [[0.041, -0.013, 0.749], [1.9, -0.006, 2.157], [1.902, 1.899, 3.499], [0.021, 1.895, 4.871], [0.025, 0.003, 6.257], [1.903, 0.017, 7.688], [1.913, 1.918, 9.124], [0.132, 1.914, 10.645], [0.021, 3.867, 0.728], [1.899, 3.847, 2.162], [1.917, 5.78, 3.488], [0.034, 5.777, 4.86], [0.136, 3.828, 6.154], [1.898, 3.816, 7.678], [1.813, 5.757, 9.001], [0.036, 5.786, 10.529], [3.807, 0.085, 0.857], [5.784, 0.016, 2.134], [5.78, 1.919, 3.529], [3.82, 1.895, 4.874], [3.82, -0.02, 6.283], [5.783, -0.07, 7.583], [5.747, 1.817, 9.237], [3.691, 1.91, 10.662], [3.82, 3.76, 0.836], [5.782, 3.823, 2.133], [5.762, 5.76, 3.507], [3.803, 5.776, 4.858], [3.7, 3.847, 6.181], [5.775, 3.918, 7.581], [5.892, 5.884, 9.099], [3.829, 5.778, 10.526]]}}, "second_layer": {"material": "Si0.625Ge0.375", "cell": "one special quasirandom structure of 32 atoms, and 4 random cells of 256 for its edges", "unstrained_a_by_Vegards_law_A": 5.514, "mean_strain_in_plane_percent": -1.49, "strain_along_growth_axis_percent": 0.84, "mean_tensile_stress_in_plane_GPa": -2.4, "mean_bond_lengths_A": {"Ge–Ge": 2.42, "Si–Ge": 2.379, "Si–Si": 2.345}, "band_gap_eV": {"HSE06": 0.9, "HSE06 with spin–orbit coupling": 0.85}, "standard_errors_of_the_random_cells_mean_eV": {"valence_edge": 0.002, "conduction_edge": 0.001, "gap": 0.003}, "HSE06_valleys_above_conduction_edge_eV": {"Δ": [0.0, 0.0, 0.23], "X": [0.14, 0.14, 0.36], "L": [0.75, 0.75, 0.75, 0.75], "Γ": [2.05]}, "splitting_of_top_two_valence_bands_from_its_parents_under_this_strain_eV": 0.073, "small_cells_own_highest_level_above_the_valence_edge_eV": 0.0, "structure_before_relaxing": {"cell_A": [[7.682, 0.0, 0.0], [0.0, 7.682, 0.0], [0.0, 0.0, 11.184]], "symbols": ["Si", "Si", "Si", "Si", "Si", "Si", "Si", "Ge", "Si", "Si", "Si", "Si", "Si", "Si", "Ge", "Ge", "Ge", "Si", "Si", "Si", "Ge", "Si", "Ge", "Ge", "Ge", "Ge", "Ge", "Si", "Ge", "Ge", "Si", "Si"], "positions_A": [[0.0, 0.0, 0.699], [1.92, 0.0, 2.097], [1.92, 1.92, 3.495], [0.0, 1.92, 4.893], [0.0, 0.0, 6.291], [1.92, 0.0, 7.689], [1.92, 1.92, 9.087], [0.0, 1.92, 10.485], [0.0, 3.841, 0.699], [1.92, 3.841, 2.097], [1.92, 5.762, 3.495], [0.0, 5.762, 4.893], [0.0, 3.841, 6.291], [1.92, 3.841, 7.689], [1.92, 5.762, 9.087], [0.0, 5.762, 10.485], [3.841, 0.0, 0.699], [5.762, 0.0, 2.097], [5.762, 1.92, 3.495], [3.841, 1.92, 4.893], [3.841, 0.0, 6.291], [5.762, 0.0, 7.689], [5.762, 1.92, 9.087], [3.841, 1.92, 10.485], [3.841, 3.841, 0.699], [5.762, 3.841, 2.097], [5.762, 5.762, 3.495], [3.841, 5.762, 4.893], [3.841, 3.841, 6.291], [5.762, 3.841, 7.689], [5.762, 5.762, 9.087], [3.841, 5.762, 10.485]]}, "structure_after_relaxing": {"cell_A": [[7.682, 0.0, 0.0], [0.0, 7.682, 0.0], [0.0, 0.0, 11.121]], "symbols": ["Si", "Si", "Si", "Si", "Si", "Si", "Si", "Ge", "Si", "Si", "Si", "Si", "Si", "Si", "Ge", "Ge", "Ge", "Si", "Si", "Si", "Ge", "Si", "Ge", "Ge", "Ge", "Ge", "Ge", "Si", "Ge", "Ge", "Si", "Si"], "positions_A": [[0.009, 0.004, 0.747], [1.897, -0.006, 2.121], [1.91, 1.916, 3.475], [0.004, 1.912, 4.871], [0.007, -0.002, 6.251], [1.895, 0.022, 7.629], [1.903, 1.916, 8.988], [0.039, 1.915, 10.455], [0.029, 3.839, 0.722], [1.897, 3.848, 2.121], [1.906, 5.766, 3.481], [0.036, 5.767, 4.891], [0.026, 3.84, 6.225], [1.894, 3.817, 7.628], [1.93, 5.765, 9.01], [-0.017, 5.769, 10.461], [3.835, -0.021, 0.726], [5.787, 0.024, 2.102], [5.772, 1.896, 3.501], [3.838, 1.91, 4.82], [3.834, 0.003, 6.246], [5.786, -0.028, 7.626], [5.778, 1.896, 9.016], [3.804, 1.914, 10.397], [3.811, 3.865, 0.697], [5.786, 3.815, 2.1], [5.775, 5.787, 3.508], [3.806, 5.769, 4.841], [3.811, 3.836, 6.216], [5.786, 3.872, 7.624], [5.753, 5.787, 9.038], [3.857, 5.772, 10.404]]}}, "superlattice_before_relaxing": {"cell_A": [[7.682, 0.0, 0.0], [0.0, 7.682, 0.0], [0.0, 0.0, 33.507]], "symbols": ["Si", "Si", "Si", "Si", "Si", "Si", "Si", "Si", "Si", "Si", "Si", "Si", "Si", "Si", "Si", "Si", "Si", "Si", "Si", "Si", "Si", "Si", "Sn", "Si", "Si", "Si", "Si", "Si", "Si", "Sn", "Si", "Sn", "Si", "Si", "Si", "Si", "Si", "Si", "Si", "Si", "Si", "Si", "Si", "Si", "Si", "Si", "Si", "Si", "Si", "Si", "Si", "Si", "Si", "Si", "Si", "Ge", "Si", "Si", "Si", "Si", "Si", "Si", "Ge", "Ge", "Ge", "Si", "Si", "Si", "Ge", "Si", "Ge", "Ge", "Ge", "Ge", "Ge", "Si", "Ge", "Ge", "Si", "Si", "Si", "Si", "Si", "Si", "Si", "Si", "Si", "Si", "Ge", "Si", "Si", "Si", "Ge", "Ge", "Ge", "Si"], "positions_A": [[0.041, 7.669, 0.749], [1.9, 7.676, 2.157], [1.902, 1.899, 3.499], [0.021, 1.895, 4.871], [0.025, 0.003, 6.257], [1.903, 0.017, 7.688], [1.913, 1.918, 9.124], [0.132, 1.914, 10.645], [0.021, 3.867, 0.728], [1.899, 3.847, 2.162], [1.917, 5.78, 3.488], [0.034, 5.777, 4.86], [0.136, 3.828, 6.154], [1.898, 3.816, 7.678], [1.813, 5.757, 9.001], [0.036, 5.786, 10.529], [3.807, 0.085, 0.857], [5.784, 0.016, 2.134], [5.78, 1.919, 3.529], [3.82, 1.895, 4.874], [3.82, 7.662, 6.283], [5.783, 7.612, 7.583], [5.747, 1.817, 9.237], [3.691, 1.91, 10.662], [3.82, 3.76, 0.836], [5.782, 3.823, 2.133], [5.762, 5.76, 3.507], [3.803, 5.776, 4.858], [3.7, 3.847, 6.181], [5.775, 3.918, 7.581], [5.892, 5.884, 9.099], [3.829, 5.778, 10.526], [0.041, 7.669, 11.966], [1.9, 7.676, 13.374], [1.902, 1.899, 14.716], [0.021, 1.895, 16.088], [0.021, 3.867, 11.946], [1.899, 3.847, 13.379], [1.917, 5.78, 14.705], [0.034, 5.777, 16.077], [3.807, 0.085, 12.074], [5.784, 0.016, 13.351], [5.78, 1.919, 14.746], [3.82, 1.895, 16.091], [3.82, 3.76, 12.054], [5.782, 3.823, 13.351], [5.762, 5.76, 14.724], [3.803, 5.776, 16.075], [0.009, 0.004, 17.573], [1.897, 7.676, 18.946], [1.91, 1.916, 20.301], [0.004, 1.912, 21.697], [0.007, 7.68, 23.076], [1.895, 0.022, 24.455], [1.903, 1.916, 25.814], [0.039, 1.915, 27.281], [0.029, 3.839, 17.548], [1.897, 3.848, 18.947], [1.906, 5.766, 20.306], [0.036, 5.767, 21.717], [0.026, 3.84, 23.05], [1.894, 3.817, 24.454], [1.93, 5.765, 25.835], [7.665, 5.769, 27.286], [3.835, 7.661, 17.551], [5.787, 0.024, 18.927], [5.772, 1.896, 20.326], [3.838, 1.91, 21.646], [3.834, 0.003, 23.072], [5.786, 7.654, 24.451], [5.778, 1.896, 25.841], [3.804, 1.914, 27.222], [3.811, 3.865, 17.522], [5.786, 3.815, 18.926], [5.775, 5.787, 20.333], [3.806, 5.769, 21.667], [3.811, 3.836, 23.042], [5.786, 3.872, 24.45], [5.753, 5.787, 25.863], [3.857, 5.772, 27.23], [0.009, 0.004, 28.693], [1.897, 7.676, 30.067], [1.91, 1.916, 31.422], [0.004, 1.912, 32.818], [0.029, 3.839, 28.668], [1.897, 3.848, 30.068], [1.906, 5.766, 31.427], [0.036, 5.767, 32.838], [3.835, 7.661, 28.672], [5.787, 0.024, 30.048], [5.772, 1.896, 31.447], [3.838, 1.91, 32.767], [3.811, 3.865, 28.643], [5.786, 3.815, 30.047], [5.775, 5.787, 31.454], [3.806, 5.769, 32.788]]}, "superlattice_after_relaxing": {"cell_A": [[7.682, 0.0, 0.0], [0.0, 7.682, 0.0], [0.0, 0.0, 33.507]], "symbols": ["Si", "Si", "Si", "Si", "Si", "Si", "Si", "Si", "Si", "Si", "Si", "Si", "Si", "Si", "Si", "Si", "Si", "Si", "Si", "Si", "Si", "Si", "Sn", "Si", "Si", "Si", "Si", "Si", "Si", "Sn", "Si", "Sn", "Si", "Si", "Si", "Si", "Si", "Si", "Si", "Si", "Si", "Si", "Si", "Si", "Si", "Si", "Si", "Si", "Si", "Si", "Si", "Si", "Si", "Si", "Si", "Ge", "Si", "Si", "Si", "Si", "Si", "Si", "Ge", "Ge", "Ge", "Si", "Si", "Si", "Ge", "Si", "Ge", "Ge", "Ge", "Ge", "Ge", "Si", "Ge", "Ge", "Si", "Si", "Si", "Si", "Si", "Si", "Si", "Si", "Si", "Si", "Ge", "Si", "Si", "Si", "Ge", "Ge", "Ge", "Si"], "positions_A": [[-0.008, 7.689, 0.733], [1.928, 7.69, 2.054], [1.938, 1.885, 3.449], [0.026, 1.889, 4.806], [0.032, 0.008, 6.224], [1.901, 0.02, 7.674], [1.914, 1.918, 9.118], [0.14, 1.912, 10.646], [-0.002, 3.826, 0.748], [1.928, 3.824, 2.102], [1.923, 5.787, 3.411], [0.053, 5.778, 4.824], [0.143, 3.819, 6.114], [1.894, 3.812, 7.662], [1.812, 5.758, 8.987], [0.04, 5.792, 10.522], [3.851, 0.0, 0.716], [5.755, -0.007, 2.118], [5.748, 1.914, 3.493], [3.818, 1.89, 4.869], [3.817, 7.656, 6.271], [5.789, 7.613, 7.566], [5.745, 1.815, 9.237], [3.683, 1.906, 10.673], [3.845, 3.832, 0.732], [5.756, 3.838, 2.123], [5.759, 5.758, 3.508], [3.788, 5.778, 4.83], [3.695, 3.85, 6.164], [5.782, 3.917, 7.561], [5.895, 5.886, 9.09], [3.826, 5.785, 10.527], [0.055, 7.667, 11.976], [1.888, 7.671, 13.439], [1.881, 1.931, 14.756], [0.001, 1.925, 16.158], [0.026, 3.873, 11.938], [1.889, 3.861, 13.395], [1.908, 5.759, 14.785], [-0.017, 5.763, 16.135], [3.79, 0.085, 12.102], [5.792, 0.023, 13.347], [5.802, 1.926, 14.744], [3.839, 1.925, 16.061], [3.814, 3.764, 12.062], [5.791, 3.825, 13.341], [5.771, 5.763, 14.708], [3.855, 5.765, 16.09], [-0.006, 0.001, 17.513], [1.894, 7.685, 18.896], [1.903, 1.914, 20.277], [0.005, 1.911, 21.69], [0.008, 7.678, 23.073], [1.893, 0.022, 24.461], [1.9, 1.915, 25.828], [0.042, 1.912, 27.314], [0.018, 3.847, 17.504], [1.895, 3.842, 18.91], [1.909, 5.771, 20.268], [0.04, 5.77, 21.697], [0.028, 3.844, 23.044], [1.892, 3.817, 24.46], [1.929, 5.766, 25.851], [7.666, 5.77, 27.318], [3.846, 7.695, 17.498], [5.787, 0.026, 18.901], [5.777, 1.895, 20.31], [3.835, 1.909, 21.628], [3.832, 0.004, 23.069], [5.787, 7.653, 24.457], [5.78, 1.895, 25.859], [3.8, 1.911, 27.247], [3.821, 3.835, 17.487], [5.788, 3.817, 18.909], [5.77, 5.791, 20.317], [3.8, 5.771, 21.653], [3.807, 3.835, 23.036], [5.787, 3.874, 24.455], [5.754, 5.788, 25.882], [3.855, 5.773, 27.253], [0.013, 0.002, 28.744], [1.902, 7.67, 30.134], [1.919, 1.922, 31.486], [-0.004, 1.919, 32.862], [0.032, 3.838, 28.709], [1.901, 3.85, 30.119], [1.912, 5.756, 31.507], [0.019, 5.756, 32.903], [3.83, 7.658, 28.711], [5.781, 0.022, 30.095], [5.763, 1.898, 31.495], [3.845, 1.918, 32.855], [3.807, 3.866, 28.673], [5.781, 3.811, 30.083], [5.771, 5.779, 31.501], [3.823, 5.755, 32.878]]}, "run_times": ["r²SCAN+rVV10 relaxation of the 32-atom cell in our DFT code, 2 runs (32 atoms): 9 to 30 s each on 16 vCPUs (AMD EPYC, Intel Xeon).", "HSE06 levels of the 32-atom cell in our DFT code, 2 runs (32 atoms): 17 to 27 s each on 16 vCPUs (AMD EPYC, Intel Xeon).", "r²SCAN+rVV10 relaxation of a random cell of 256 atoms in our DFT code, 8 runs (256 atoms): 83 to 238 s each on 32 vCPUs (AMD EPYC, Intel Xeon).", "HSE06 levels of a random cell of 256 atoms in our DFT code, 4 runs (256 atoms): 17 to 18 s each on one H200.", "HSE06 levels of a random cell of 256 atoms in our DFT code, 4 runs (256 atoms): 18 s each on one H100."]}